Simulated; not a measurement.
{"formula": "BiS2", "space_group": "P2_1", "property": "electric field gradients and quadrupole couplings", "method": {"name": "r²SCAN+rVV10", "program": "dft", "known_error": "In our tests on 74 crystals, 83 quadrupole couplings of various elements lay typically 10% from the measured ones, and within 25% four times in five, though small ones can be far off."}, "notes": ["The gradients are for atoms at rest. Vzz is the tensor's principal value of largest size. A coupling is the size of eQVzz/h, for the isotope's tabulated quadrupole moment Q (Stone, IAEA, INDC(NDS)-0833, 2021, and for Bi arXiv:2503.19488). A site's number counts its element's sites in the structure's order. The gradients are calculated with harder PAW data than usual, which can change the gradients at elements other than Bi by about a tenth.", "Spin–orbit coupling is left out, which can move the gradients at and beside Bi. In our tests it moved some heavy elements' by next to nothing, and Bi's in Bi₂Se₃ by over half.", "The remaining notes are on the crystal's structure and ground state.", "Without spin–orbit coupling, the gap in r²SCAN+rVV10 of a compound of Pb, Bi or Po can be far wider than the real one, as it is in PbTe and Bi₂Te₃.", "With spin–orbit coupling a gap in r²SCAN+rVV10 is usually too narrow, so it needn't be nearer the real one than the gap without."], "caution": "The crystal's structure or ground state is in some doubt; see the notes after the results.", "values": {"sites": {"Bi1": {"Vzz_1e21_V_per_m2": -22.6, "asymmetry": 0.23, "Vzz_axis": "along b (towards a neighbouring S)", "isotope": "209Bi", "quadrupole_coupling_size_MHz": 230, "highest_NQR_line_MHz": 38.2}, "Bi2": {"Vzz_1e21_V_per_m2": -21.4, "asymmetry": 0.12, "Vzz_axis": "towards a neighbouring S", "isotope": "209Bi", "quadrupole_coupling_size_MHz": 218, "highest_NQR_line_MHz": 36.3}, "S1": {"Vzz_1e21_V_per_m2": 5.33, "asymmetry": 0.31, "isotope": "33S", "quadrupole_coupling_size_MHz": 8.94, "highest_NQR_line_MHz": 4.54}, "S2": {"Vzz_1e21_V_per_m2": 6.55, "asymmetry": 0.13, "isotope": "33S", "quadrupole_coupling_size_MHz": 11.0, "highest_NQR_line_MHz": 5.51}, "S3": {"Vzz_1e21_V_per_m2": 22.9, "asymmetry": 0.05, "isotope": "33S", "quadrupole_coupling_size_MHz": 38.5, "highest_NQR_line_MHz": 19.3}, "S4": {"Vzz_1e21_V_per_m2": 19.5, "asymmetry": 0.09, "isotope": "33S", "quadrupole_coupling_size_MHz": 32.8, "highest_NQR_line_MHz": 16.4}}}, "structure": {"cell": {"a": 4.028, "b": 10.156, "c": 7.313, "beta": 106.03}, "sites": [["Bi", "2a", 0.0583, 0, 0.1192], ["Bi", "2a", 0.2796, 0.7647, 0.5584], ["S", "2a", 0.0838, 0.2538, 0.1693], ["S", "2a", 0.2958, 0.509, 0.591], ["S", "2a", 0.37, 0.2277, 0.7403], ["S", "2a", 0.4186, 0.0368, 0.8396]], "relaxed_in": "r²SCAN+rVV10", "starting_structure": "a guess, made by putting other elements into another crystal's structure, and relaxing or resizing it with learned potentials"}, "ground_state": {"method": "r²SCAN+rVV10", "program": "dft", "energy_above_hull_meV_per_atom": 22, "magnetic_order": "none"}, "notes_on_the_results": {"notes": ["By Löwdin's projections, Bi1's p orbital along the axis of Vzz holds 0.77 electrons, and the two across it 0.72 each on average; Bi2's p orbital along the axis of Vzz holds 0.76 electrons, and the two across it 0.72 each on average. These counts move charge from anions to cations, so they compare only between sites with like neighbours, and to about 0.03 electron. In our tests an imbalance of under 0.2 electron followed the gradient poorly.", "The remaining notes are on the crystal's structure and ground state.", "The crystal's structure is within 0.1 Å of space group Cmc2_1.", "Another structure of this formula, one from the Materials Project in space group C2/m, lies 11 meV per atom below the crystal."]}, "run_times": {"this_property": ["r²SCAN+rVV10 single point with electric field gradients (12 atoms, 150 k-points, 800 eV cutoff): 33 s on 16 vCPUs (AMD EPYC).", "r²SCAN+rVV10 single point (12 atoms, 150 k-points): 18 s on 16 vCPUs (AMD EPYC).", "Together these used 14 vCPU-minutes."]}}